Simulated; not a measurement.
{"material": "P6₃/mmc VP(10-10) on Cmcm FeAl₆(001)", "family": "joints between two conductors", "design": {"substrate": "FeAl6", "film": "VP", "fit": 1}, "method": "One abrupt interface between two stoichiometric slabs in vacuum, at 0 K, with the film strained to the substrate. Indices are on the axes of each space group's standard setting. Each crystal was relaxed beforehand in r²SCAN+rVV10 in VASP. The learned potential PET-MAD ranked its faces and endings, and with D3 chose the arrangement, and but for magnetic metals and some other magnets set the film's thinning and inner displacements and each slab's far face, which DFT holds as they are. r²SCAN+rVV10 in our DFT code (PAW, 480 eV, dipole correction) relaxed up to 6 Å on each side of the interface, and the same atoms of each slab alone, for up to three pairs of endings. The values are those of the pair with the highest work of separation less the cost of its two cuts, which is the potential's less what the bare slabs gain in DFT.", "check_against_measurements": {"summary": "The works were compared with published values for 30 pairs. The 6 pairs of solid elements, whose values rest on estimated surface energies, were 0.27 J/m² off (root mean square), but the 24 of a metal on a carbide, nitride or boride, mostly measured as liquid drops and then raised by 28% (the median by which the solid metals' calculated surface energies exceed their liquids' measured surface tensions), were 1.3 J/m² too high on average, and their differences hardly beat predicting none (1.15 against 1.26 J/m²). The work functions of 41 faces, nearly all of elements, were 0.31 eV off, and 0.11 eV too low on average. Works between other compounds, and the distance, are unchecked. About a fifth of the library was added after this comparison: most of its magnets, ordered alloys and semimetals, every crystal of over 24 atoms, and those with Pr, Nd or a noble gas.", "properties": {"work of separation": {"bar": "missed, with an error in a change of 1.18 J/m², against a bar of 0.45 and 1.44 for predicting no change", "least_change_taken_as_resolved": "1.45 J/m²"}, "contact potential": {"bar": "missed, with an error in a change of 0.41 eV, against a bar of 0.30 and 0.82 for predicting no change", "least_change_taken_as_resolved": "0.45 eV"}}}, "warnings": ["Nothing tests how far the two crystals would react in time, or whether this interface could be grown. Other faces, endings or oxygen contents can give very different values."], "caution": "Some of these results are doubtful; see the notes after them.", "substrate": {"formula": "FeAl6", "space_group": "Cmcm", "lattice_lengths_A": [7.368, 6.39, 8.665], "face": "(001)", "cells_in_the_ending": 1, "outer_planes_before_relaxing": "Al, FeAl₂ at 1.3 Å, Al at 2.6 Å", "on_the_relaxed_bare_face": "each element's outermost atom lies at a depth of 0.0 Å for Al and 2.0 Å for Fe", "bare_work_function_eV": 4.23}, "film": {"formula": "VP", "space_group": "P6_3/mmc", "lattice_lengths_A": [3.137, 3.137, 6.195], "face": "(10-10)", "cells_in_the_ending": 1, "outer_planes_before_relaxing": "P, V₂ at 0.9 Å, P at 1.8 Å, P at 2.7 Å", "on_the_relaxed_bare_face": "each element's outermost atom lies at a depth of 0.0 Å for P and 1.0 Å for V", "note": "The lattice lengths are the unstrained crystal's, and the bare levels the strained film's.", "bare_work_function_eV": 4.91}, "fit": "6 cells of VP(10-10) on 5 of FeAl₆(001), with [1-210] along [010], in 117.7 Å² and 225 atoms; the film is strained by +1.8% and −0.9% in the plane and +0.1% along its normal", "values": {"work_of_separation_J_per_m2": 2.5, "shortest_distance_across_A": 2.23, "contact_potential_eV": 0.68}, "standard_errors": {}, "definitions": {"work_of_separation_J_per_m2": "The energy to part the interface into two relaxed slabs, with the film still strained.", "shortest_distance_across_A": "The shortest distance between an atom of the substrate and one of the film.", "contact_potential_eV": "The film's work function less the substrate's, on the bare faces that join."}, "search": ["the learned potential PET-MAD, with D3's dispersion, relaxed 30 placings of 3 pairs of endings, and has a work of separation of 2.84 J/m² for this one", "FeAl₆ ends, before relaxing and in one cell of its face, in Al, FeAl₂ at 1.3 Å, Al at 2.6 Å", "VP ends, before relaxing and in one cell of its face, in P, V₂ at 0.9 Å, P at 1.8 Å, P at 2.7 Å"], "other_endings": ["in the same DFT with FeAl₆ ending in Al₂, Al at 0.9 Å, FeAl₂ at 2.2 Å, which ranks 0.45 J/m² behind: contact potential +0.27 eV and work of separation 2.03 J/m², with a bare work function of 4.64 eV for FeAl₆ and P–Al nearest across (its joined cell's furthest atom, of Al, moved 0.48 Å)", "in the same DFT with FeAl₆ ending in Al, Al₂ at 0.9 Å, Al at 1.7 Å, which ranks 0.61 J/m² behind: contact potential +0.77 eV and work of separation 1.97 J/m², with a bare work function of 4.14 eV for FeAl₆ and P–Al nearest across (its joined cell's furthest atom, of Al, moved 1.18 Å)"], "bonding": "shortest distance across 2.23 Å (P–Fe, the film's atom first); contacts within 1.17 times their covalent radii and 0.7 Å of both atoms' shortest: P–Fe 3.4 per nm² at 2.23–2.41 Å, P–Al 11.9 per nm² at 2.25–2.62 Å, V–Al 23.8 per nm² at 2.50–3.16 Å, V–Fe 0.8 per nm² at 3.13 Å", "structure": {"cell_A": [[-4.187, 4.828, 0.0], [-16.009, -9.655, 0.0], [0.0, 0.0, 40.32]], "symbols": "Al Al Al Fe Al Al Al Al Al Al Fe Al Al Al Al Al Al Fe Al Al Al Al Al Al Fe Al Al Al Al Al Al Fe Al Al Al Al Al Al Fe Al Al Al Al Al Al Fe Al Al Al Al Al Al Fe Al Al Al Al Al Al Fe Al Al Al Al Al Al Fe Al Al Al Al Al Al Fe Al Al Al Al Al Al Fe Al Al Al Al Al Al Fe Al Al Al Al Al Al Fe Al Al Al Al Al Al Fe Al Al Al P V V P P V V P P V V P P V V P P V V P P V V P P V V P P V V P P V V P P V V P P V V P P V V P P V V P P V V P P V V P P V V P P V V P P V V P P V V P P V V P P V V P P V V P P V V P P V V P P V V P P V V P P V V P P V V P P V V P P V V P", "substrate_atoms": 105, "positions_from_the_learned_potential_A": [[-14.33, -4.41, 7.53], [-11.02, -0.83, 7.43], [-12.06, -3.12, 8.15], [-10.7, -4.67, 9.67], [-12.48, -0.58, 9.79], [-14.53, -2.33, 9.46], [-12.02, -3.13, 10.86], [-10.71, -0.89, 11.79], [-14.44, -3.92, 11.8], [-13.15, -1.7, 12.65], [-10.28, -5.01, 13.96], [-12.68, -4.3, 13.96], [-10.65, -2.54, 13.96], [-13.15, -1.65, 15.25], [-14.34, -4.02, 16.17], [-10.68, -0.76, 16.07], [-12.02, -3.06, 16.93], [-10.66, -4.4, 18.15], [-12.44, -0.51, 17.92], [-14.55, -2.37, 18.4], [-12.0, -2.77, 19.56], [-9.46, -4.41, 7.53], [-6.14, -0.83, 7.43], [-7.18, -3.12, 8.15], [-10.01, 0.16, 9.67], [-7.61, -0.58, 9.79], [-9.66, -2.33, 9.46], [-7.14, -3.13, 10.86], [-5.83, -0.89, 11.79], [-9.57, -3.92, 11.8], [-8.28, -1.7, 12.65], [-9.59, -0.18, 13.96], [-7.8, -4.3, 13.96], [-5.77, -2.54, 13.96], [-8.24, -1.63, 15.26], [-9.55, -3.86, 16.04], [-5.83, -0.92, 16.18], [-7.31, -2.92, 17.23], [-10.18, 0.42, 18.49], [-7.72, -0.4, 18.18], [-9.73, -2.16, 18.25], [-9.64, -5.22, 19.93], [-8.77, 0.42, 7.53], [-5.45, 3.99, 7.43], [-6.49, 1.71, 8.15], [-5.13, 0.16, 9.67], [-2.73, -0.58, 9.79], [-4.78, -2.33, 9.46], [-6.45, 1.7, 10.86], [-5.14, 3.93, 11.79], [-8.88, 0.91, 11.8], [-3.4, -1.7, 12.65], [-4.72, -0.18, 13.96], [-7.11, 0.53, 13.96], [-5.08, 2.29, 13.96], [-3.37, -1.67, 15.23], [-9.0, 1.15, 16.27], [-5.12, 3.88, 16.25], [-6.47, 1.72, 16.93], [-5.38, 0.26, 18.26], [-2.9, -0.52, 18.41], [-5.16, -2.02, 18.82], [-6.84, 1.74, 19.55], [-3.89, 0.42, 7.53], [-16.58, -5.66, 7.43], [-1.61, 1.71, 8.15], [-0.25, 0.16, 9.67], [-18.05, -5.41, 9.79], [-4.09, 2.49, 9.46], [-1.57, 1.7, 10.86], [-16.28, -5.72, 11.79], [-4.0, 0.91, 11.8], [-2.71, 3.12, 12.65], [-4.03, 4.64, 13.96], [-2.23, 0.53, 13.96], [-16.22, -7.37, 13.96], [-2.65, 3.02, 15.27], [-3.96, 0.85, 16.16], [-16.23, -5.73, 16.03], [-1.44, 1.52, 17.24], [-20.15, -4.86, 18.42], [-18.04, -5.67, 17.81], [-3.98, 2.22, 18.47], [-16.54, -6.75, 19.67], [-19.21, -4.41, 7.53], [-11.71, -5.66, 7.43], [-16.93, -3.12, 8.15], [-15.57, -4.67, 9.67], [-13.17, -5.41, 9.79], [-15.22, -7.16, 9.46], [-16.89, -3.13, 10.86], [-11.4, -5.72, 11.79], [-15.13, -8.75, 11.8], [-13.84, -6.53, 12.65], [-15.16, -5.01, 13.96], [-17.55, -4.3, 13.96], [-15.53, -2.54, 13.96], [-13.76, -6.6, 15.27], [-15.06, -8.89, 16.01], [-11.4, -5.7, 16.16], [-16.74, -3.27, 17.17], [-15.39, -4.93, 18.37], [-12.82, -5.47, 18.42], [-14.86, -7.14, 17.83], [-18.22, -3.98, 19.68], [-9.59, -5.0, 32.89], [-11.72, -4.74, 31.84], [-9.56, -2.86, 31.84], [-7.27, -2.99, 31.16], [-10.64, -3.8, 30.06], [-10.77, -6.03, 29.24], [-8.42, -3.99, 29.24], [-10.41, 0.63, 28.34], [-9.59, -5.01, 27.43], [-11.8, -4.81, 26.53], [-9.48, -2.79, 26.54], [-7.27, -3.0, 25.64], [-10.62, -3.78, 24.72], [-10.76, -6.0, 23.87], [-8.4, -3.98, 23.83], [-10.4, 0.61, 22.87], [-9.59, -5.01, 22.16], [-11.88, -4.84, 21.19], [-9.46, -2.85, 21.05], [-7.19, -3.1, 20.0], [-4.95, -0.98, 32.89], [-7.08, -0.72, 31.84], [-4.92, 1.16, 31.84], [-2.63, 1.03, 31.16], [-6.0, 0.22, 30.06], [-6.13, -2.0, 29.24], [-3.78, 0.04, 29.24], [-1.59, -0.18, 28.34], [-4.95, -0.98, 27.43], [-7.16, -0.78, 26.53], [-4.84, 1.23, 26.54], [-2.63, 1.03, 25.64], [-6.01, 0.21, 24.7], [-6.11, -2.0, 23.79], [-3.81, 0.02, 23.82], [-1.59, -0.17, 23.0], [-4.94, -0.99, 21.93], [-7.06, -0.81, 20.97], [-4.78, 1.28, 21.12], [-2.59, 1.05, 20.25], [-11.69, -2.59, 32.89], [-13.81, -2.32, 31.84], [-11.65, -0.45, 31.84], [-9.37, -0.58, 31.16], [-12.73, -1.39, 30.06], [-12.86, -3.61, 29.24], [-10.51, -1.57, 29.24], [-8.32, -1.79, 28.34], [-11.69, -2.59, 27.43], [-13.89, -2.39, 26.53], [-11.57, -0.38, 26.54], [-9.37, -0.58, 25.64], [-12.71, -1.38, 24.72], [-12.83, -3.59, 23.84], [-10.49, -1.59, 23.8], [-8.28, -1.79, 22.82], [-11.66, -2.61, 22.01], [-13.95, -2.43, 21.34], [-11.51, -0.43, 21.07], [-9.28, -0.66, 20.19], [-7.05, 1.43, 32.89], [-9.18, 1.7, 31.84], [-2.82, -1.25, 31.84], [-4.73, 3.44, 31.16], [-3.91, -2.19, 30.06], [-8.22, 0.41, 29.24], [-5.87, 2.45, 29.24], [-3.68, 2.24, 28.34], [-7.05, 1.43, 27.43], [-9.25, 1.63, 26.53], [-2.75, -1.18, 26.54], [-4.73, 3.44, 25.64], [-3.91, -2.2, 24.7], [-8.2, 0.41, 23.79], [-5.89, 2.42, 23.81], [-3.68, 2.25, 22.93], [-7.01, 1.4, 21.98], [-9.21, 1.55, 21.1], [-2.74, -1.11, 21.26], [-4.84, 3.61, 20.21], [-18.42, -4.2, 32.89], [-16.36, -8.76, 31.84], [-14.19, -6.88, 31.84], [-11.91, -7.02, 31.16], [-15.28, -7.82, 30.06], [-19.59, -5.22, 29.24], [-17.24, -3.18, 29.24], [-15.05, -3.4, 28.34], [-18.42, -4.2, 27.43], [-16.44, -8.83, 26.53], [-14.12, -6.82, 26.54], [-11.91, -7.02, 25.64], [-15.3, -7.82, 24.74], [-19.58, -5.2, 23.85], [-17.29, -3.18, 23.88], [-15.09, -3.41, 23.04], [-18.44, -4.15, 22.08], [-16.44, -8.81, 21.26], [-14.18, -6.71, 21.21], [-11.96, -7.04, 20.25], [-16.32, -6.61, 32.89], [-18.45, -6.35, 31.84], [-16.29, -4.47, 31.84], [-14.0, -4.6, 31.16], [-17.37, -5.41, 30.06], [-17.5, -7.64, 29.24], [-15.15, -5.59, 29.24], [-12.96, -5.81, 28.34], [-16.32, -6.62, 27.43], [-18.53, -6.41, 26.53], [-16.21, -4.4, 26.54], [-14.0, -4.61, 25.64], [-17.39, -5.4, 24.74], [-17.5, -7.6, 23.86], [-15.18, -5.62, 23.87], [-12.98, -5.81, 22.98], [-16.38, -6.58, 22.08], [-18.64, -6.34, 21.14], [-16.21, -4.39, 21.27], [-14.14, -4.49, 20.21]], "relaxed_positions_A": [[-14.33, -4.41, 7.53], [-11.02, -0.83, 7.43], [-12.06, -3.12, 8.15], [-10.7, -4.67, 9.67], [-12.48, -0.58, 9.79], [-14.53, -2.33, 9.46], [-12.02, -3.13, 10.86], [-10.71, -0.89, 11.79], [-14.44, -3.92, 11.8], [-13.15, -1.7, 12.65], [-10.28, -5.01, 13.96], [-12.68, -4.3, 13.96], [-10.65, -2.54, 13.96], [-13.17, -1.67, 15.28], [-14.33, -4.01, 16.17], [-10.71, -0.77, 16.1], [-12.06, -3.04, 17.03], [-10.65, -4.42, 18.19], [-12.42, -0.51, 18.0], [-14.53, -2.4, 18.48], [-11.96, -2.79, 19.66], [-9.46, -4.41, 7.53], [-6.14, -0.83, 7.43], [-7.18, -3.12, 8.15], [-10.01, 0.16, 9.67], [-7.61, -0.58, 9.79], [-9.66, -2.33, 9.46], [-7.14, -3.13, 10.86], [-5.83, -0.89, 11.79], [-9.57, -3.92, 11.8], [-8.28, -1.7, 12.65], [-9.59, -0.18, 13.96], [-7.8, -4.3, 13.96], [-5.77, -2.54, 13.96], [-8.25, -1.65, 15.28], [-9.55, -3.86, 16.08], [-5.86, -0.88, 16.19], [-7.25, -2.94, 17.24], [-10.12, 0.38, 18.48], [-7.66, -0.45, 18.28], [-9.67, -2.2, 18.32], [-9.65, -5.22, 20.0], [-8.77, 0.42, 7.53], [-5.45, 3.99, 7.43], [-6.49, 1.71, 8.15], [-5.13, 0.16, 9.67], [-2.73, -0.58, 9.79], [-4.78, -2.33, 9.46], [-6.45, 1.7, 10.86], [-5.14, 3.93, 11.79], [-8.88, 0.91, 11.8], [-3.4, -1.7, 12.65], [-4.72, -0.18, 13.96], [-7.11, 0.53, 13.96], [-5.08, 2.29, 13.96], [-3.38, -1.68, 15.26], [-8.94, 1.07, 16.26], [-5.14, 3.89, 16.25], [-6.47, 1.76, 17.02], [-5.34, 0.25, 18.32], [-2.86, -0.55, 18.46], [-5.1, -2.03, 18.87], [-6.8, 1.69, 19.64], [-3.89, 0.42, 7.53], [-16.58, -5.66, 7.43], [-1.61, 1.71, 8.15], [-0.25, 0.16, 9.67], [-18.05, -5.41, 9.79], [-4.09, 2.49, 9.46], [-1.57, 1.7, 10.86], [-16.28, -5.72, 11.79], [-4.0, 0.91, 11.8], [-2.71, 3.12, 12.65], [-4.03, 4.64, 13.96], [-2.23, 0.53, 13.96], [-16.22, -7.37, 13.96], [-2.66, 3.02, 15.31], [-3.98, 0.87, 16.19], [-16.23, -5.72, 16.05], [-1.47, 1.54, 17.41], [-20.15, -4.86, 18.39], [-17.96, -5.62, 17.93], [-3.97, 2.24, 18.49], [-16.43, -6.64, 19.82], [-19.21, -4.41, 7.53], [-11.71, -5.66, 7.43], [-16.93, -3.12, 8.15], [-15.57, -4.67, 9.67], [-13.17, -5.41, 9.79], [-15.22, -7.16, 9.46], [-16.89, -3.13, 10.86], [-11.4, -5.72, 11.79], [-15.13, -8.75, 11.8], [-13.84, -6.53, 12.65], [-15.16, -5.01, 13.96], [-17.55, -4.3, 13.96], [-15.53, -2.54, 13.96], [-13.76, -6.59, 15.3], [-15.06, -8.9, 16.05], [-11.42, -5.67, 16.17], [-16.74, -3.23, 17.25], [-15.34, -4.89, 18.34], [-12.8, -5.51, 18.5], [-14.89, -7.17, 17.9], [-18.32, -3.98, 19.82], [-9.59, -5.01, 33.02], [-11.72, -4.74, 31.97], [-9.55, -2.86, 31.96], [-7.27, -3.0, 31.29], [-10.63, -3.8, 30.19], [-10.76, -6.03, 29.37], [-8.41, -3.99, 29.37], [-10.41, 0.62, 28.47], [-9.59, -5.01, 27.56], [-11.79, -4.81, 26.66], [-9.47, -2.8, 26.67], [-7.27, -3.0, 25.77], [-10.61, -3.78, 24.85], [-10.74, -6.01, 23.98], [-8.4, -3.98, 23.92], [-10.39, 0.61, 22.97], [-9.57, -5.02, 22.24], [-11.85, -4.85, 21.32], [-9.48, -2.85, 21.14], [-7.18, -3.1, 20.03], [-4.95, -0.98, 33.02], [-7.08, -0.72, 31.97], [-4.91, 1.16, 31.96], [-2.63, 1.03, 31.29], [-5.99, 0.22, 30.19], [-6.13, -2.01, 29.37], [-3.77, 0.03, 29.37], [-1.58, -0.18, 28.47], [-4.95, -0.99, 27.56], [-7.15, -0.79, 26.66], [-4.84, 1.23, 26.67], [-2.63, 1.02, 25.77], [-6.01, 0.2, 24.83], [-6.1, -2.0, 23.88], [-3.81, 0.01, 23.94], [-1.59, -0.17, 23.08], [-4.92, -1.0, 22.04], [-7.05, -0.79, 21.03], [-4.76, 1.26, 21.22], [-2.59, 1.06, 20.28], [-11.68, -2.59, 33.02], [-13.81, -2.33, 31.97], [-11.64, -0.45, 31.96], [-9.36, -0.58, 31.29], [-12.73, -1.39, 30.19], [-12.86, -3.62, 29.37], [-10.51, -1.58, 29.37], [-8.31, -1.79, 28.47], [-11.68, -2.6, 27.56], [-13.89, -2.39, 26.66], [-11.57, -0.38, 26.67], [-9.36, -0.59, 25.77], [-12.69, -1.38, 24.84], [-12.83, -3.59, 23.95], [-10.48, -1.59, 23.9], [-8.28, -1.8, 22.92], [-11.67, -2.61, 22.12], [-13.95, -2.45, 21.41], [-11.51, -0.43, 21.14], [-9.28, -0.65, 20.27], [-7.04, 1.43, 33.02], [-9.17, 1.7, 31.97], [-2.82, -1.25, 31.96], [-4.72, 3.44, 31.29], [-3.9, -2.19, 30.19], [-8.22, 0.41, 29.37], [-5.87, 2.45, 29.37], [-3.68, 2.23, 28.47], [-7.04, 1.43, 27.56], [-9.25, 1.63, 26.66], [-2.74, -1.19, 26.67], [-4.72, 3.44, 25.77], [-3.91, -2.21, 24.82], [-8.19, 0.41, 23.88], [-5.89, 2.42, 23.91], [-3.68, 2.23, 23.05], [-7.0, 1.43, 22.07], [-9.2, 1.54, 21.16], [-2.73, -1.11, 21.3], [-4.79, 3.65, 20.25], [-18.41, -4.2, 33.02], [-16.35, -8.76, 31.97], [-14.19, -6.89, 31.96], [-11.91, -7.02, 31.29], [-15.27, -7.83, 30.19], [-19.59, -5.23, 29.37], [-17.24, -3.18, 29.37], [-15.05, -3.4, 28.47], [-18.41, -4.21, 27.56], [-16.43, -8.83, 26.66], [-14.11, -6.82, 26.67], [-11.91, -7.02, 25.77], [-15.29, -7.83, 24.87], [-19.58, -5.21, 23.96], [-17.28, -3.19, 23.99], [-15.08, -3.4, 23.14], [-18.44, -4.17, 22.22], [-16.43, -8.81, 21.34], [-14.16, -6.73, 21.38], [-11.94, -7.04, 20.35], [-16.32, -6.62, 33.02], [-18.45, -6.35, 31.97], [-16.28, -4.47, 31.96], [-14.0, -4.61, 31.29], [-17.37, -5.41, 30.19], [-17.5, -7.64, 29.37], [-15.14, -5.6, 29.37], [-12.95, -5.81, 28.47], [-16.32, -6.62, 27.56], [-18.53, -6.42, 26.66], [-16.21, -4.41, 26.67], [-14.0, -4.61, 25.77], [-17.38, -5.41, 24.87], [-17.5, -7.62, 23.97], [-15.18, -5.62, 23.98], [-12.96, -5.81, 23.12], [-16.36, -6.59, 22.22], [-18.61, -6.35, 21.28], [-16.22, -4.4, 21.37], [-14.17, -4.53, 20.27]], "largest_force_eV_per_A": 0.047}, "notes_on_the_results": {"warnings": ["The joined cell has rearranged, moving an atom of Al in FeAl₆ by 3.4 Å, and another search could end elsewhere.", "Alone, the slab of FeAl₆ has rearranged, moving an atom of Al by 2.6 Å, much as in the joined cell. Its bare levels are that slab's, and the work is measured against it."]}, "run_times": ["structure search with the learned potential PET-MAD and D3 (225 atoms): 750 s on 16 vCPUs (AMD EPYC).", "r²SCAN+rVV10 relaxation of a slab in our DFT code, 7 runs (105 to 225 atoms): 126 to 1,534 s each on 16 vCPUs (AMD EPYC).", "r²SCAN+rVV10 single point of a slab in our DFT code, 7 runs (105 to 225 atoms): 76 to 560 s each on 16 vCPUs (AMD EPYC, Intel Xeon)."]}